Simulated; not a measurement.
{"formula": "SrMgAg4", "space_group": "F-43m", "property": "relaxed structure and formation energy", "method": {"name": "r²SCAN", "program": "dft", "known_error": "On alloys and other crystals with few anions or none in our tests, it missed measured formation enthalpies by 0.05 eV per atom and volumes by 1.5% on average. Its competing phases and elements may have used any of our builds. Put on one zero, their energies agreed within 0.13 meV per atom in nine of ten, but about one magnetic run in fifty ended in another state."}, "notes": ["A learned potential took the relaxation's first steps, and DFT finished it. No distortion of lower symmetry was looked for, except any that an order of spins or orbitals brings, so the crystal may be unstable against one.", "The hull is built from a list of measured and predicted phases of these elements, in the same method. Most of those were relaxed by a learned potential and then loosely by DFT, which in a few left the potential's cell as it was.", "In our tests the cohesive energies of 22 transition metals missed by 0.4 eV per atom on average, and a compound carries its elements' errors in proportion.", "The states at the Fermi level are averaged over about 0.1 eV.", "The formation energy is relative to fcc Sr (ferromagnetic in r²SCAN, unlike the real metal; the moments lower that metal by about 8 meV per Sr atom), hcp Mg and fcc Ag.", "Our list of phases has no other structure of this formula, so none was compared."], "structure": {"cell": {"a": 8.029}, "sites": [["Sr", "4a", 0, 0, 0], ["Mg", "4c", 0.25, 0.25, 0.25], ["Ag", "16e", 0.6242, 0.6242, 0.6242]], "relaxed_in": "r²SCAN", "before_relaxation": {"source": "a calculated one from the Alexandria database", "space_group": "F-43m", "cell": {"a": 8.111}, "sites": [["Sr", "4a", 0, 0, 0], ["Mg", "4c", 0.25, 0.25, 0.25], ["Ag", "16e", 0.6243, 0.6243, 0.6243]]}}, "values": {"formation_energy_eV_per_atom": -0.17, "energy_above_hull_meV_per_atom": 56, "cohesive_energy_eV_per_atom": 2.67, "band_gap_eV": 0.0, "states_at_fermi_level_per_eV_per_atom": 0.57, "unenhanced_sommerfeld_coefficient_mJ_per_K2_per_mol_of_atoms": 1.34, "density_g_per_cm3": 6.97, "volume_Å3_per_atom": 21.57, "magnetic_order": "none", "dimensions_of_bonding": 3, "is_polar": false, "nearest_neighbours_Å": {"Ag–Ag": 2.82, "Mg–Ag": 3.33, "Sr–Ag": 3.33}, "neighbours": {"Sr": "12 Ag at 3.33 Å and 4 Mg at 3.48 Å", "Mg": "12 Ag at 3.33 Å and 4 Sr at 3.48 Å", "Ag": "6 Ag (3 at 2.82 and 3 at 2.86 Å), 3 Mg at 3.33 Å and 3 Sr at 3.33 Å [icosahedron]"}, "lowest_mixture_of_other_formulas": [{"formula": "MgAg", "space_group": "Pm-3m", "share_of_atoms": 0.333, "formation_energy_eV_per_atom": -0.211, "structure_is_from": "the Materials Project"}, {"formula": "SrAg5", "space_group": "P6/mmm", "share_of_atoms": 0.333, "formation_energy_eV_per_atom": -0.181, "structure_is_from": "the Materials Project"}, {"formula": "SrAg2", "space_group": "Imma", "share_of_atoms": 0.333, "formation_energy_eV_per_atom": -0.287, "structure_is_from": "the Materials Project"}], "energy_above_that_mixture_meV_per_atom": 56}, "notes_on_the_results": {"notes": ["No lower state came from starting with parallel or opposed spins."]}, "run_times": {"relaxation_and_ground_state": ["The learned potential PET-MAD, first guess at the structure, which DFT may not use (6 atoms): 13 s on 4 vCPUs (AMD EPYC).", "r²SCAN single point, 8 runs: from 6 s (6 atoms, 6×6×6 k-mesh, light settings) to 28 s (12 atoms, 108 k-points, spin-polarised, light settings) on 4 vCPUs (AMD EPYC), summing to 1.7 min.", "r²SCAN relaxation (6 atoms, 7×7×7 k-mesh, 3 steps): 9 s on 4 vCPUs (AMD EPYC).", "r²SCAN single point with band energies (6 atoms, 7×7×7 k-mesh, bands at 72 k-points): 15 s on 4 vCPUs (AMD EPYC).", "Together these used 9.3 vCPU-minutes."]}}